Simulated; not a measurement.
{"formula": "LaZn2GaGe", "space_group": "Imm2", "property": "electric field gradients and quadrupole couplings", "method": {"name": "r²SCAN", "program": "dft", "known_error": "In our tests on 74 crystals, 83 quadrupole couplings of various elements lay typically 10% from the measured ones, and within 25% four times in five, though small ones can be far off."}, "notes": ["The gradients are for atoms at rest. Vzz is the tensor's principal value of largest size. A coupling is the size of eQVzz/h, for the isotope's tabulated quadrupole moment Q (Stone, IAEA, INDC(NDS)-0833, 2021). A site's number counts its element's sites in the structure's order."], "caution": "Some of these results are doubtful; see the notes after them.", "values": {"sites": {"La": {"Vzz_1e21_V_per_m2": 5.06, "asymmetry": 0.34, "isotope": "139La", "quadrupole_coupling_size_MHz": 25.2, "highest_NQR_line_MHz": 5.33}, "Zn1": {"Vzz_1e21_V_per_m2": -1.33, "asymmetry": 0.8, "isotope": "67Zn", "quadrupole_coupling_size_MHz": 3.93, "highest_NQR_line_MHz": 1.07}, "Zn2": {"Vzz_1e21_V_per_m2": -3.71, "asymmetry": 0.81, "isotope": "67Zn", "quadrupole_coupling_size_MHz": 11.0, "highest_NQR_line_MHz": 2.99}, "Ga": {"Vzz_1e21_V_per_m2": 6.47, "asymmetry": 0.47, "Vzz_axis": "along b", "isotope": "69Ga", "quadrupole_coupling_size_MHz": 26.7, "highest_NQR_line_MHz": 13.9}, "Ge": {"Vzz_1e21_V_per_m2": -3.68, "asymmetry": 0.39, "isotope": "73Ge", "quadrupole_coupling_size_MHz": 17.4, "highest_NQR_line_MHz": 2.87}}}, "structure": {"cell": {"a": 4.318, "b": 4.334, "c": 10.469}, "sites": [["La", "2a", 0, 0, 0], ["Zn", "2a", 0, 0, 0.371], ["Zn", "2b", 0, 0.5, 0.2505], ["Ga", "2b", 0, 0.5, 0.7503], ["Ge", "2a", 0, 0, 0.6055]], "relaxed_in": "r²SCAN", "starting_structure": "a calculated one from the Alexandria database"}, "ground_state": {"method": "r²SCAN", "program": "dft", "energy_above_hull_meV_per_atom": 48, "magnetic_order": "none"}, "notes_on_the_results": {"notes": ["By Löwdin's projections, Ga's p orbital along the axis of Vzz holds 0.75 electrons, and the two across it 0.95 each on average. These counts move charge from anions to cations, so they compare only between sites with like neighbours, and to about 0.03 electron. In our tests such counts followed large changes of a gradient, but not always those of about 10%.", "At La, Zn1, Zn2 and Ge, a coarser mesh of k-points may change the gradient by up to a quarter, or by 0.04 × 10²¹ V/m² where it is small.", "Where the asymmetry is near 1, Vzz's sign and axis say little.", "The remaining notes are on the crystal's structure and ground state.", "The crystal lies 48 meV per atom above another structure of this formula, one built by analogy with a form of LaCu₂GaGe, in space group P4/nmm."]}, "run_times": {"this_property": ["r²SCAN single point with electric field gradients (5 atoms, 4,000 k-points): 24 s on 16 vCPUs (AMD EPYC).", "r²SCAN single point with electric field gradients (5 atoms, 1,944 k-points): 40 s on 4 vCPUs (AMD EPYC).", "r²SCAN single point (5 atoms, 864 k-points): 30 s on 4 vCPUs (AMD EPYC).", "Together these used 11 vCPU-minutes."]}}